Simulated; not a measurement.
{"formula": "HgP2", "space_group": "P4_32_12", "property": "point defect", "of": {"defect": "C on P's site", "site": ["P", "8b", 0.0181, 0.0192, 0.6257]}, "method": {"name": "r²SCAN supercell at one k-point, searched from several starting structures in PBEsol, corrected for its size, and set against HSE06's band edges", "program": "VASP 6.6.1, with our DFT code for the band edges and the permittivity, and pydefect 0.10.1 for the correction", "known_error": "Twenty-four acceptors' levels were 0.26 eV from measured ones on average, and mostly too deep; formation energies were 0.5 eV off for Schottky and Frenkel pairs, nearly all in halides, and a like calculation of neutral oxygen vacancies was 0.8 eV off."}, "notes": ["Charges from +1 to −1 were calculated, in a supercell of 96 atoms whose images lie 10.6 Å apart. There, at one mean-value k-point, away from Γ, VASP relaxed eleven defect structures with PBEsol, and then, with r²SCAN, the best at each charge that the defect held. A relaxation stops, often at its first step in the second functional, once it is predicted to gain under 4 meV more in the first or 8 meV in the second, and that gain is counted. One that runs out of steps may have up to 50 meV left. The size correction (after Kumagai and Oba) uses a static permittivity of 15.4 to 15.8 by axis. Of two sites it is on the one that is lowest at a charge of −1, by 0.04 eV in PBEsol. Its other charges were started only there, and on another site its levels may differ.", "Only the nearest neighbours are listed, so longer bonds may be left out.", "The remaining notes are on the crystal's structure and ground state.", "The gap in r²SCAN is typically 20 to 30% too narrow, by our tests."], "caution": "Some of these results are doubtful; see the notes after them.", "structure": {"cell": {"a": 5.291, "c": 19.747}, "sites": [["Hg", "8b", 0.1294, 0.3486, 0.2047], ["P", "8b", 0.0181, 0.0192, 0.6257], ["P", "8b", 0.1892, 0.708, 0.4343]], "relaxed_in": "r²SCAN", "starting_structure": "a guess, made by putting other elements into another crystal's structure, and relaxing or resizing it with learned potentials"}, "values": {"host_band_gap_eV": 1.82, "stable_charges": [1, -1], "further_charges_may_be_stable": true, "transition_levels": [{"charges": "+1/-1", "above_valence_band_eV": 0.12, "below_conduction_band_eV": 1.69}], "formation_energy_with_fermi_level_at_valence_band_top_eV": {"+1": 2.9, "-1": 3.15}, "formation_energy_with_fermi_level_in_mid_gap_eV": 2.24, "growth_for_these_energies": {"favours_the_defect": "most", "chemical_potentials_from_elements_at_0_K_eV": {"C": 0.0, "P": -0.01}, "in_equilibrium_with": ["elemental C", "elemental Hg"]}}, "ground_state": {"method": "r²SCAN", "program": "our DFT code", "energy_above_hull_meV_per_atom": 0, "magnetic_order": "none"}, "notes_on_the_results": {"notes": ["Aligned by the mean electrostatic potential, HSE06's valence-band top lies 0.25 eV below r²SCAN's, and its conduction-band bottom 0.20 eV above r²SCAN's, whose gap is 1.37 eV with the supercell's settings. These values leave out spin–orbit coupling, which hardly changes the ground state's gap. Unless it is said below, a deep level stays put while those edges move, so its depth changes by that edge's shift.", "The level (+1/−1) takes more than one electron at once, but there the charge 0 lies 0.09 eV higher by a hydrogen-like estimate, so near that a negative U isn't shown.", "At a charge of −1, it has 2 P at 1.82 Å and 2 Hg at 2.32 Å, where P had 2 P at 2.17 to 2.21 Å and 2 Hg at 2.61 Å. At a charge of +1, it has 3 P at 1.83 to 1.90 Å and 1 Hg at 2.39 Å, where P had 2 P at 2.17 to 2.21 Å and 2 Hg at 2.61 Å (of which 1 Hg is now 3.94 Å away), and lies 0.9 Å off the site, and one P atom has moved 1.1 Å towards the defect's site.", "Another form of this crystal is 3 meV per atom lower, so this one may be unstable to a distortion that this supercell can't hold."]}, "run_times": {"this_property": ["Our DFT code, r²SCAN single point (24 atoms, 18 k-points): 10 s on 4 vCPUs (AMD EPYC).", "Our DFT code, HSE06 single point with band energies (24 atoms, 36 k-points, bands at 2 k-points): 2.8 min on 32 vCPUs (Intel Xeon).", "Our DFT code, r²SCAN single point with band energies (24 atoms, 36 k-points, bands at 4 k-points): 19 s on 4 vCPUs (AMD EPYC).", "Our DFT code, r²SCAN DFPT Γ-point phonons, permittivity and Born charges with their ground state (24 atoms, 50 k-points, further k-points of its own for the field's response): 3.1 min on 16 vCPUs (AMD EPYC).", "pydefect, finite-size charge corrections, 10 runs: 2 to 3 s each on 4 vCPUs, summing to 22 s.", "Its runs, timed or not, include those on the perfect crystal, and any on an element, but not those behind its hull of competing phases."]}}